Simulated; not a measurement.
{"material": "amorphous BeHfO₃ on InGaAs₂", "family": "amorphous insulators on silicon, germanium and other cubic channels", "design": {"channel": "InGaAs2", "host": "Hf", "guest": "Be", "share": 0.5, "nitrogen": 0}, "what": "one periodic stack of amorphous BeHfO₃ and InGaAs₂(001), with two interfaces", "formula": "Be32Ga24Hf32In24As40O108", "method": "A stack is periodic, with two abrupt interfaces on InGaAs₂(001), and has no native oxide, interlayer, hydrogen or fixed charge. Both of the channel's faces end in Ga and In. The insulator has just enough extra anions to take the electrons of the faces' cut bonds. The channel is an unstrained, ordered cell of eight atoms, and not a random alloy. The insulator was melted and quenched between the faces by the learned potential PET-MAD, with every mass set to 25 u, under restraints that keep the channel whole, its back bonds free of anions, the anions apart and the film unpolarised. Then r²SCAN relaxed it for up to about eight steps at one k-point, with the channel's inner planes held, and lined up the two sides by the potentials at their atoms. The insulator's edges are medians over 6 cells of the glass alone, which PET-MAD quenched and r²SCAN relaxed. They are from PBE0 with 1/ε∞ of exact exchange, in one snapshot of PET-MAD's zero-point and 300 K vibrations. The channel's edges are HSE06's at r²SCAN's lattice, with the valence edge raised as spin–orbit coupling raises r²SCAN's. The code is our DFT code, but for the channel's lattice and spin–orbit shift and the glass's ε∞, which are VASP's.", "check_against_measurements": {"summary": "This method failed its check, against internal photoemission from one group on 12 channels and photoemission from seven groups on silicon. Between channels, a change in the insulator's conduction edge over the channel's valence edge was 0.68 eV off (root mean square), where 0.5 was allowed and predicting no change gives 0.70. A change of insulator was 0.69 eV off for electrons, against 0.64, and 0.87 for holes, against 0.92. Without silica, both were about twice as far off as predicting no change. Against internal photoemission, the conduction edges of insulators other than silica lay 0.5 eV too low on silicon, on average, and 0.5 eV too high on germanium. Barriers for holes were 0.7 eV too high on average, and Al₂O₃'s and HfO₂'s on silicon 0.9 to 2.3 eV too high. Nine of the alloy channels weren't compared, SiGe among them. The channel's gap, which the barrier for electrons subtracts, is unchecked, as are the density, the permittivity and the bonds.", "properties": {}}, "caveats": ["The potential feels no long-range field, and it sets where the ions near the interface end up, and so the interface's dipole. Melting eight pairs again in r²SCAN moved their mean barriers by up to 0.7 eV, and the standard errors leave that out.", "A stack has a gap if r²SCAN gives it over 0.3 eV at its one k-point. The others are averaged in, and the mean is unsound if they are the majority.", "By our own rule, a cell is partly crystallised if its cations' strongest Bragg peak is over half a perfect crystal's. Glassy ones have 0.15 to 0.4 of it, and some lie between.", "The hybrid's gaps of these glasses can miss those of real films by about 2 eV either way. Silica's is 9.9 eV against a measured 8.9 (Afanas'ev and Stesmans, 2000)."], "against_photoemission": "This very pair wasn't compared. In the check's HfO₂ on InGaAs₂, the insulator's conduction edge over the channel's valence edge is within 0.1 eV of one group's measured value, and the barrier for holes is 0.55 eV above what follows from that group's gap of the insulator. This design may miss by another amount.", "this_stack": {"electron_barrier_ev": 3.119, "hole_barrier_ev": 2.906, "r2scan_gap_at_one_k_point_ev": 1.515}, "mean_of_all_stacks": {"electron_barrier_ev": 3.281, "hole_barrier_ev": 2.743, "percent_with_a_gap": 100.0}, "partly_crystallised": false, "strongest_bragg_peak_of_the_cations": 0.129, "mean_atom_of_the_channel_faces": {"bonds_to_insulator_anions": 2.25, "bonds_to_insulator_cations": 0.25, "bonds_along_the_face": 0.0, "share_with_under_four_bonds": 0.062}, "largest_force_left_ev_angstrom": 0.074, "quench_ps": 14.4, "structure_from_learned_potential": {"lattice_angstrom": [[11.782, 0.0, 0.0], [0.0, 11.782, 0.0], [0.0, 0.0, 31.238]], "sites_fractional": [["Ga", 0.0599, 0.0356, 0.4557], ["In", 0.2475, 0.2712, 0.4689], ["Ga", 0.9908, 0.5212, 0.4757], ["In", 0.2947, 0.7591, 0.483], ["Ga", 0.4873, 0.9917, 0.4749], ["In", 0.7992, 0.2797, 0.4768], ["Ga", 0.4989, 0.4884, 0.4534], ["In", 0.721, 0.7568, 0.4891], ["As", 0.1064, 0.3928, 0.4248], ["As", 0.3934, 0.1369, 0.4277], ["As", 0.1353, 0.8627, 0.4262], ["As", 0.3848, 0.6369, 0.4192], ["As", 0.6354, 0.3623, 0.4213], ["As", 0.8966, 0.1345, 0.4245], ["As", 0.6113, 0.8727, 0.4275], ["As", 0.8742, 0.6493, 0.4323], ["Ga", 0.0048, 0.2586, 0.3757], ["In", 0.2598, 0.0054, 0.3792], ["Ga", 0.0022, 0.7559, 0.3792], ["In", 0.2498, 0.5038, 0.3767], ["Ga", 0.506, 0.2497, 0.3767], ["In", 0.7504, 0.0002, 0.3796], ["Ga", 0.5044, 0.7551, 0.3752], ["In", 0.7577, 0.5093, 0.3788], ["As", 0.1151, 0.125, 0.33], ["As", 0.385, 0.375, 0.33], ["As", 0.1151, 0.625, 0.33], ["As", 0.385, 0.875, 0.33], ["As", 0.6151, 0.125, 0.33], ["As", 0.885, 0.375, 0.33], ["As", 0.6151, 0.625, 0.33], ["As", 0.885, 0.875, 0.33], ["Ga", 0.0, 0.0, 0.2829], ["In", 0.25, 0.25, 0.2829], ["Ga", 0.0, 0.5, 0.2829], ["In", 0.25, 0.75, 0.2829], ["Ga", 0.5, 0.0, 0.2829], ["In", 0.75, 0.25, 0.2829], ["Ga", 0.5, 0.5, 0.2829], ["In", 0.75, 0.75, 0.2829], ["As", 0.1151, 0.375, 0.2357], ["As", 0.385, 0.125, 0.2357], ["As", 0.1151, 0.875, 0.2357], ["As", 0.385, 0.625, 0.2357], ["As", 0.6151, 0.375, 0.2357], ["As", 0.885, 0.125, 0.2357], ["As", 0.6151, 0.875, 0.2357], ["As", 0.885, 0.625, 0.2357], ["Ga", 0.0, 0.25, 0.1886], ["In", 0.25, 0.0, 0.1886], ["Ga", 0.0, 0.75, 0.1886], ["In", 0.25, 0.5, 0.1886], ["Ga", 0.5, 0.25, 0.1886], ["In", 0.75, 0.0, 0.1886], ["Ga", 0.5, 0.75, 0.1886], ["In", 0.75, 0.5, 0.1886], ["As", 0.1151, 0.125, 0.1414], ["As", 0.385, 0.375, 0.1414], ["As", 0.1151, 0.625, 0.1414], ["As", 0.385, 0.875, 0.1414], ["As", 0.6151, 0.125, 0.1414], ["As", 0.885, 0.375, 0.1414], ["As", 0.6151, 0.625, 0.1414], ["As", 0.885, 0.875, 0.1414], ["Ga", 0.9994, 0.006, 0.0936], ["In", 0.2523, 0.2475, 0.0948], ["Ga", 0.9984, 0.504, 0.0941], ["In", 0.2378, 0.7606, 0.0921], ["Ga", 0.4933, 0.0052, 0.0962], ["In", 0.7445, 0.2589, 0.093], ["Ga", 0.5, 0.5007, 0.0943], ["In", 0.7501, 0.7522, 0.0949], ["As", 0.129, 0.3849, 0.0482], ["As", 0.3814, 0.1228, 0.0445], ["As", 0.1114, 0.8948, 0.0432], ["As", 0.3833, 0.628, 0.0478], ["As", 0.6157, 0.3856, 0.042], ["As", 0.8903, 0.1466, 0.0454], ["As", 0.615, 0.8896, 0.0537], ["As", 0.8889, 0.6337, 0.0474], ["Ga", 0.0423, 0.2452, 0.001], ["In", 0.2396, 0.0261, 0.9891], ["Ga", 0.9614, 0.795, 0.0007], ["In", 0.2813, 0.4847, 0.9975], ["Ga", 0.4893, 0.2576, 0.9999], ["In", 0.7561, 0.0108, 0.0064], ["Ga", 0.5098, 0.7526, 0.0091], ["In", 0.735, 0.5411, 0.9992], ["O", 0.1608, 0.8525, 0.6103], ["O", 0.0944, 0.1195, 0.9717], ["O", 0.635, 0.9021, 0.5968], ["O", 0.6435, 0.2542, 0.662], ["Hf", 0.5556, 0.9262, 0.8314], ["O", 0.6355, 0.6882, 0.6303], ["O", 0.2901, 0.4968, 0.6596], ["O", 0.2026, 0.3085, 0.8139], ["Hf", 0.7888, 0.468, 0.5572], ["Be", 0.173, 0.156, 0.5385], ["Be", 0.4, 0.2265, 0.5748], ["O", 0.5193, 0.0375, 0.6492], ["Hf", 0.3042, 0.7656, 0.8362], ["O", 0.2287, 0.8343, 0.7844], ["Be", 0.7323, 0.5262, 0.8281], ["O", 0.3144, 0.1368, 0.5529], ["O", 0.147, 0.8402, 0.8667], ["Hf", 0.2985, 0.8342, 0.6559], ["O", 0.5882, 0.7593, 0.5386], ["Be", 0.7128, 0.3603, 0.6477], ["Be", 0.5461, 0.4269, 0.5992], ["O", 0.6234, 0.1079, 0.7249], ["Be", 0.5136, 0.1716, 0.8494], ["Hf", 0.2598, 0.5884, 0.7134], ["O", 0.3759, 0.9227, 0.8477], ["Be", 0.9277, 0.7548, 0.6523], ["Be", 0.3963, 0.0848, 0.6377], ["O", 0.9262, 0.6225, 0.67], ["O", 0.0479, 0.7016, 0.798], ["Hf", 0.0268, 0.9824, 0.6135], ["O", 0.5069, 0.5579, 0.5808], ["Be", 0.5835, 0.0819, 0.9241], ["Hf", 0.1262, 0.3754, 0.7513], ["O", 0.0536, 0.7683, 0.9555], ["Hf", 0.8477, 0.61, 0.8976], ["Be", 0.1053, 0.2578, 0.8466], ["Be", 0.7573, 0.105, 0.7153], ["Be", 0.6815, 0.7406, 0.6749], ["O", 0.2491, 0.5586, 0.7775], ["Be", 0.1967, 0.0844, 0.67], ["O", 0.6355, 0.6849, 0.98], ["O", 0.5599, 0.0602, 0.875], ["Hf", 0.3936, 0.2761, 0.9113], ["O", 0.3213, 0.1675, 0.7677], ["Hf", 0.3182, 0.4694, 0.8296], ["Be", 0.5918, 0.2473, 0.7091], ["O", 0.0577, 0.4846, 0.7946], ["O", 0.1599, 0.0103, 0.7148], ["Be", 0.0414, 0.9429, 0.7129], ["O", 0.1165, 0.0459, 0.564], ["O", 0.0991, 0.5066, 0.7081], ["O", 0.4773, 0.8345, 0.9606], ["O", 0.0674, 0.1098, 0.649], ["O", 0.8417, 0.708, 0.7566], ["O", 0.6464, 0.7817, 0.8038], ["O", 0.0859, 0.3188, 0.9479], ["O", 0.4378, 0.5558, 0.8573], ["Hf", 0.8009, 0.8803, 0.7677], ["O", 0.9953, 0.2719, 0.7785], ["Hf", 0.2802, 0.0002, 0.7623], ["Be", 0.9128, 0.695, 0.8028], ["Hf", 0.9926, 0.4554, 0.6577], ["O", 0.4283, 0.2065, 0.624], ["Be", 0.6043, 0.0846, 0.7742], ["Hf", 0.7496, 0.7646, 0.5889], ["O", 0.7939, 0.8689, 0.5368], ["O", 0.8215, 0.8562, 0.9858], ["O", 0.6399, 0.1569, 0.5863], ["Hf", 0.149, 0.705, 0.9122], ["O", 0.4883, 0.9862, 0.7734], ["O", 0.7752, 0.6333, 0.5478], ["Be", 0.1263, 0.5974, 0.8048], ["O", 0.9838, 0.8871, 0.6707], ["O", 0.4595, 0.2659, 0.7121], ["Hf", 0.5643, 0.6817, 0.7531], ["Be", 0.6924, 0.2302, 0.5509], ["O", 0.4962, 0.4435, 0.6472], ["O", 0.688, 0.5711, 0.874], ["O", 0.2868, 0.0131, 0.6383], ["Be", 0.3701, 0.8403, 0.9316], ["O", 0.4622, 0.3435, 0.5668], ["O", 0.5207, 0.1846, 0.9473], ["O", 0.1956, 0.5565, 0.9463], ["O", 0.0335, 0.2997, 0.6998], ["O", 0.6984, 0.3438, 0.5281], ["O", 0.3584, 0.1623, 0.853], ["O", 0.096, 0.3471, 0.6246], ["O", 0.2046, 0.6081, 0.8505], ["Hf", 0.5275, 0.9542, 0.7076], ["Be", 0.5153, 0.6488, 0.5349], ["O", 0.5715, 0.1838, 0.8041], ["Hf", 0.3936, 0.4805, 0.537], ["Hf", 0.2754, 0.9589, 0.5577], ["O", 0.1581, 0.1149, 0.4879], ["O", 0.6226, 0.557, 0.7952], ["Be", 0.7819, 0.3395, 0.7243], ["O", 0.2577, 0.4809, 0.5754], ["Be", 0.2947, 0.2123, 0.8124], ["Hf", 0.9168, 0.4018, 0.8124], ["O", 0.422, 0.374, 0.7914], ["O", 0.6844, 0.4196, 0.6049], ["O", 0.5824, 0.9872, 0.5228], ["Be", 0.516, 0.9143, 0.6209], ["Hf", 0.8243, 0.5769, 0.7178], ["O", 0.2713, 0.3911, 0.8874], ["Hf", 0.3619, 0.3351, 0.6677], ["O", 0.8539, 0.9937, 0.6127], ["O", 0.9419, 0.7645, 0.5984], ["Hf", 0.0634, 0.8703, 0.8085], ["O", 0.929, 0.4541, 0.5935], ["O", 0.8534, 0.4381, 0.7522], ["O", 0.6655, 0.9986, 0.9477], ["O", 0.6314, 0.8199, 0.7194], ["O", 0.3913, 0.361, 0.9698], ["Be", 0.3767, 0.2889, 0.7507], ["O", 0.2132, 0.7402, 0.6968], ["O", 0.7825, 0.1498, 0.5263], ["O", 0.3624, 0.9243, 0.712], ["O", 0.8184, 0.411, 0.676], ["O", 0.2849, 0.3746, 0.7279], ["Be", 0.5761, 0.1746, 0.63], ["O", 0.5175, 0.3006, 0.8679], ["O", 0.8301, 0.2107, 0.7233], ["O", 0.654, 0.3362, 0.7422], ["O", 0.3776, 0.6536, 0.5266], ["O", 0.0649, 0.5763, 0.5271], ["O", 0.8623, 0.5774, 0.8284], ["O", 0.151, 0.2931, 0.5342], ["Hf", 0.113, 0.4424, 0.9072], ["Hf", 0.0883, 0.712, 0.5729], ["Hf", 0.731, 0.0193, 0.5612], ["O", 0.33, 0.6805, 0.6232], ["O", 0.0187, 0.3528, 0.8627], ["O", 0.236, 0.2143, 0.6704], ["O", 0.2838, 0.9426, 0.9328], ["Be", 0.1384, 0.1907, 0.9297], ["Be", 0.2496, 0.5635, 0.6183], ["O", 0.976, 0.9293, 0.7557], ["Hf", 0.5929, 0.3495, 0.8016], ["O", 0.1207, 0.1592, 0.8795], ["O", 0.3575, 0.9243, 0.4996], ["Hf", 0.566, 0.6622, 0.8497], ["O", 0.6946, 0.9952, 0.796], ["O", 0.3214, 0.7423, 0.9037], ["O", 0.369, 0.4081, 0.48], ["O", 0.0206, 0.5873, 0.8965], ["O", 0.9008, 0.4166, 0.5056], ["O", 0.7969, 0.7607, 0.9099], ["Hf", 0.6695, 0.8241, 0.9413], ["O", 0.1725, 0.0235, 0.8151], ["O", 0.7959, 0.981, 0.7082], ["Hf", 0.2504, 0.0361, 0.8763], ["O", 0.446, 0.7282, 0.8023], ["O", 0.5773, 0.8108, 0.8834], ["Hf", 0.483, 0.6161, 0.6427], ["O", 0.5539, 0.5455, 0.5037], ["O", 0.1122, 0.5845, 0.6147], ["O", 0.4771, 0.8269, 0.6574], ["O", 0.825, 0.5104, 0.9453], ["Hf", 0.0963, 0.4257, 0.5662], ["Be", 0.8433, 0.9277, 0.6655], ["Be", 0.5412, 0.8823, 0.5527], ["O", 0.6681, 0.6183, 0.7044], ["O", 0.8927, 0.8308, 0.8206], ["Be", 0.1078, 0.2422, 0.6581], ["O", 0.2768, 0.1613, 0.9307], ["O", 0.7472, 0.3902, 0.8282], ["O", 0.1828, 0.8105, 0.5328], ["Be", 0.9514, 0.2388, 0.7325], ["O", 0.7951, 0.7993, 0.6567], ["O", 0.4366, 0.6301, 0.7127], ["O", 0.4255, 0.9073, 0.5822]]}, "structure_after_r2scan": {"lattice_angstrom": [[11.782, 0.0, 0.0], [0.0, 11.782, 0.0], [0.0, 0.0, 31.238]], "sites_fractional": [["Ga", 0.0538, 0.0206, 0.4549], ["In", 0.2403, 0.2565, 0.4689], ["Ga", 0.9811, 0.5035, 0.4756], ["In", 0.2914, 0.738, 0.483], ["Ga", 0.4804, 0.9739, 0.4756], ["In", 0.7896, 0.2595, 0.4761], ["Ga", 0.4954, 0.4735, 0.4532], ["In", 0.7142, 0.736, 0.4891], ["As", 0.1021, 0.3829, 0.4252], ["As", 0.3911, 0.127, 0.4287], ["As", 0.1319, 0.8503, 0.4261], ["As", 0.3856, 0.6263, 0.4189], ["As", 0.6328, 0.3513, 0.4204], ["As", 0.8947, 0.1245, 0.4232], ["As", 0.6087, 0.8612, 0.4279], ["As", 0.8713, 0.6397, 0.4328], ["Ga", 0.0011, 0.2537, 0.3757], ["In", 0.2549, 0.9992, 0.3799], ["Ga", 0.9982, 0.751, 0.3788], ["In", 0.2446, 0.4979, 0.3773], ["Ga", 0.5001, 0.2437, 0.3767], ["In", 0.7449, 0.9937, 0.3802], ["Ga", 0.501, 0.7506, 0.3751], ["In", 0.7531, 0.5035, 0.3795], ["As", 0.1151, 0.125, 0.33], ["As", 0.385, 0.375, 0.33], ["As", 0.1151, 0.625, 0.33], ["As", 0.385, 0.875, 0.33], ["As", 0.6151, 0.125, 0.33], ["As", 0.885, 0.375, 0.33], ["As", 0.6151, 0.625, 0.33], ["As", 0.885, 0.875, 0.33], ["Ga", 0.0, 0.0, 0.2829], ["In", 0.25, 0.25, 0.2829], ["Ga", 0.0, 0.5, 0.2829], ["In", 0.25, 0.75, 0.2829], ["Ga", 0.5, 0.0, 0.2829], ["In", 0.75, 0.25, 0.2829], ["Ga", 0.5, 0.5, 0.2829], ["In", 0.75, 0.75, 0.2829], ["As", 0.1151, 0.375, 0.2357], ["As", 0.385, 0.125, 0.2357], ["As", 0.1151, 0.875, 0.2357], ["As", 0.385, 0.625, 0.2357], ["As", 0.6151, 0.375, 0.2357], ["As", 0.885, 0.125, 0.2357], ["As", 0.6151, 0.875, 0.2357], ["As", 0.885, 0.625, 0.2357], ["Ga", 0.0, 0.25, 0.1886], ["In", 0.25, 0.0, 0.1886], ["Ga", 0.0, 0.75, 0.1886], ["In", 0.25, 0.5, 0.1886], ["Ga", 0.5, 0.25, 0.1886], ["In", 0.75, 0.0, 0.1886], ["Ga", 0.5, 0.75, 0.1886], ["In", 0.75, 0.5, 0.1886], ["As", 0.1151, 0.125, 0.1414], ["As", 0.385, 0.375, 0.1414], ["As", 0.1151, 0.625, 0.1414], ["As", 0.385, 0.875, 0.1414], ["As", 0.6151, 0.125, 0.1414], ["As", 0.885, 0.375, 0.1414], ["As", 0.6151, 0.625, 0.1414], ["As", 0.885, 0.875, 0.1414], ["Ga", 0.0012, 0.0042, 0.0931], ["In", 0.2532, 0.2455, 0.0942], ["Ga", 0.0003, 0.5006, 0.094], ["In", 0.2402, 0.7575, 0.0922], ["Ga", 0.4954, 0.0029, 0.096], ["In", 0.7472, 0.2556, 0.0926], ["Ga", 0.5004, 0.4983, 0.0943], ["In", 0.7524, 0.7487, 0.0949], ["As", 0.1253, 0.3773, 0.0467], ["As", 0.3798, 0.1148, 0.0441], ["As", 0.1132, 0.8892, 0.0431], ["As", 0.3807, 0.6206, 0.0474], ["As", 0.6126, 0.3786, 0.0424], ["As", 0.8895, 0.139, 0.0438], ["As", 0.6124, 0.8812, 0.0532], ["As", 0.8889, 0.6269, 0.047], ["Ga", 0.0437, 0.2322, 0.9994], ["In", 0.2451, 0.0124, 0.9864], ["Ga", 0.9624, 0.7866, 0.0014], ["In", 0.282, 0.472, 0.9974], ["Ga", 0.4889, 0.2475, 0.9998], ["In", 0.7553, 0.9985, 0.0061], ["Ga", 0.5068, 0.7443, 0.0084], ["In", 0.7328, 0.531, 1.0], ["O", 0.1543, 0.829, 0.6094], ["O", 0.0999, 0.1066, 0.9711], ["O", 0.6268, 0.8771, 0.597], ["O", 0.6369, 0.2245, 0.6627], ["Hf", 0.5475, 0.9021, 0.8338], ["O", 0.6284, 0.6614, 0.6315], ["O", 0.2801, 0.4688, 0.6573], ["O", 0.1965, 0.2895, 0.8122], ["Hf", 0.7787, 0.4432, 0.5568], ["Be", 0.1688, 0.1333, 0.5372], ["Be", 0.3939, 0.2006, 0.5744], ["O", 0.5116, 0.0088, 0.65], ["Hf", 0.2857, 0.7417, 0.8348], ["O", 0.2171, 0.8085, 0.7819], ["Be", 0.7205, 0.501, 0.8292], ["O", 0.3082, 0.1128, 0.5522], ["O", 0.1318, 0.7973, 0.864], ["Hf", 0.2903, 0.8088, 0.6558], ["O", 0.5817, 0.7368, 0.5383], ["Be", 0.7023, 0.3324, 0.648], ["Be", 0.5383, 0.4009, 0.5994], ["O", 0.616, 0.0782, 0.725], ["Be", 0.5103, 0.1431, 0.8506], ["Hf", 0.2439, 0.5603, 0.7107], ["O", 0.3718, 0.89, 0.8431], ["Be", 0.9182, 0.7254, 0.6518], ["Be", 0.3905, 0.0575, 0.6379], ["O", 0.9142, 0.5939, 0.6695], ["O", 0.0371, 0.6743, 0.7957], ["Hf", 0.0206, 0.9566, 0.6122], ["O", 0.5005, 0.5327, 0.5811], ["Be", 0.5779, 0.0653, 0.9261], ["Hf", 0.1203, 0.3523, 0.7525], ["O", 0.0599, 0.7567, 0.9579], ["Hf", 0.8403, 0.5893, 0.8967], ["Be", 0.1056, 0.2408, 0.8461], ["Be", 0.7481, 0.0804, 0.7136], ["Be", 0.6726, 0.7133, 0.6764], ["O", 0.2247, 0.5182, 0.7731], ["Be", 0.1894, 0.0588, 0.6688], ["O", 0.6332, 0.6748, 0.98], ["O", 0.5479, 0.0339, 0.8781], ["Hf", 0.3974, 0.2697, 0.9105], ["O", 0.3102, 0.1434, 0.7666], ["Hf", 0.3194, 0.4588, 0.8289], ["Be", 0.583, 0.2172, 0.7099], ["O", 0.0372, 0.4607, 0.7921], ["O", 0.1536, 0.985, 0.7136], ["Be", 0.0368, 0.9173, 0.7108], ["O", 0.1096, 0.0222, 0.5624], ["O", 0.0866, 0.4789, 0.7058], ["O", 0.469, 0.8205, 0.9595], ["O", 0.0601, 0.0834, 0.6479], ["O", 0.8263, 0.6809, 0.7561], ["O", 0.5751, 0.7451, 0.8046], ["O", 0.089, 0.3036, 0.9465], ["O", 0.4449, 0.4914, 0.8694], ["Hf", 0.7996, 0.8551, 0.762], ["O", 0.9874, 0.246, 0.7783], ["Hf", 0.2727, 0.977, 0.7622], ["Be", 0.9015, 0.6677, 0.8017], ["Hf", 0.9804, 0.4247, 0.6573], ["O", 0.4237, 0.1781, 0.6232], ["Be", 0.5954, 0.0515, 0.7739], ["Hf", 0.7413, 0.7399, 0.5895], ["O", 0.7871, 0.8438, 0.5369], ["O", 0.8249, 0.8475, 0.9845], ["O", 0.6337, 0.1318, 0.5865], ["Hf", 0.1429, 0.6831, 0.9143], ["O", 0.4801, 0.9617, 0.7732], ["O", 0.7666, 0.6085, 0.5489], ["Be", 0.1127, 0.5664, 0.8024], ["O", 0.977, 0.8617, 0.6696], ["O", 0.4512, 0.2362, 0.7106], ["Hf", 0.5464, 0.6391, 0.7541], ["Be", 0.6848, 0.2037, 0.5504], ["O", 0.4897, 0.417, 0.6475], ["O", 0.6794, 0.5549, 0.8735], ["O", 0.2801, 0.9874, 0.638], ["Be", 0.366, 0.8218, 0.9289], ["O", 0.4529, 0.3194, 0.5668], ["O", 0.5207, 0.1717, 0.9482], ["O", 0.1955, 0.5361, 0.9451], ["O", 0.0262, 0.2721, 0.6993], ["O", 0.6893, 0.3175, 0.5277], ["O", 0.3609, 0.1448, 0.8501], ["O", 0.0864, 0.3206, 0.6237], ["O", 0.1938, 0.5734, 0.8492], ["Hf", 0.5206, 0.9233, 0.7084], ["Be", 0.5102, 0.6265, 0.5345], ["O", 0.5725, 0.1492, 0.8056], ["Hf", 0.3881, 0.4583, 0.5367], ["Hf", 0.2688, 0.935, 0.5576], ["O", 0.1539, 0.0984, 0.4863], ["O", 0.6068, 0.5213, 0.7974], ["Be", 0.7698, 0.3102, 0.7255], ["O", 0.2494, 0.4599, 0.5733], ["Be", 0.3099, 0.2135, 0.8097], ["Hf", 0.9061, 0.3724, 0.8128], ["O", 0.4074, 0.3297, 0.7939], ["O", 0.6758, 0.391, 0.6048], ["O", 0.5743, 0.9634, 0.5235], ["Be", 0.5086, 0.8876, 0.6217], ["Hf", 0.8134, 0.546, 0.7176], ["O", 0.2657, 0.3672, 0.8845], ["Hf", 0.3542, 0.3085, 0.6663], ["O", 0.8466, 0.966, 0.6121], ["O", 0.9348, 0.7382, 0.5986], ["Hf", 0.0517, 0.8419, 0.8077], ["O", 0.9192, 0.4269, 0.5927], ["O", 0.8391, 0.4086, 0.7526], ["O", 0.6643, 0.9832, 0.9475], ["O", 0.6233, 0.7871, 0.7212], ["O", 0.3941, 0.3523, 0.969], ["Be", 0.367, 0.2599, 0.7477], ["O", 0.2016, 0.7147, 0.6952], ["O", 0.7735, 0.1239, 0.5248], ["O", 0.3546, 0.8976, 0.7123], ["O", 0.8065, 0.3829, 0.6762], ["O", 0.2785, 0.3477, 0.7256], ["Be", 0.5691, 0.1477, 0.63], ["O", 0.5258, 0.2695, 0.8682], ["O", 0.8225, 0.1834, 0.7236], ["O", 0.643, 0.3046, 0.7437], ["O", 0.3738, 0.6311, 0.5262], ["O", 0.0548, 0.554, 0.5272], ["O", 0.8513, 0.5521, 0.8277], ["O", 0.1461, 0.2714, 0.5337], ["Hf", 0.1123, 0.4251, 0.9046], ["Hf", 0.0808, 0.6872, 0.5725], ["Hf", 0.7237, 0.9947, 0.5606], ["O", 0.3218, 0.6549, 0.6229], ["O", 0.0147, 0.3325, 0.862], ["O", 0.2282, 0.1881, 0.6682], ["O", 0.2807, 0.9266, 0.9281], ["Be", 0.1437, 0.1781, 0.9295], ["Be", 0.2417, 0.5386, 0.6167], ["O", 0.97, 0.9035, 0.7533], ["Hf", 0.5857, 0.3176, 0.8047], ["O", 0.1226, 0.1432, 0.8794], ["O", 0.3506, 0.9051, 0.4991], ["Hf", 0.5395, 0.626, 0.855], ["O", 0.6865, 0.953, 0.7943], ["O", 0.3197, 0.7197, 0.9013], ["O", 0.3643, 0.3933, 0.4785], ["O", 0.014, 0.5702, 0.8983], ["O", 0.8885, 0.3985, 0.5038], ["O", 0.7987, 0.7413, 0.9106], ["Hf", 0.6706, 0.8089, 0.9405], ["O", 0.166, 0.9929, 0.8168], ["O", 0.7885, 0.957, 0.7053], ["Hf", 0.2521, 0.0284, 0.8741], ["O", 0.399, 0.6265, 0.8085], ["O", 0.5761, 0.7847, 0.8841], ["Hf", 0.4751, 0.5901, 0.6424], ["O", 0.5519, 0.5246, 0.504], ["O", 0.1046, 0.5596, 0.6136], ["O", 0.4696, 0.7983, 0.6577], ["O", 0.8152, 0.4932, 0.9451], ["Hf", 0.0881, 0.4024, 0.5661], ["Be", 0.8379, 0.9023, 0.6631], ["Be", 0.5346, 0.8586, 0.5534], ["O", 0.656, 0.5867, 0.706], ["O", 0.881, 0.8044, 0.8179], ["Be", 0.0995, 0.2166, 0.6577], ["O", 0.2826, 0.1505, 0.9294], ["O", 0.738, 0.3647, 0.8302], ["O", 0.177, 0.7855, 0.5321], ["Be", 0.9443, 0.2132, 0.7324], ["O", 0.7873, 0.7725, 0.6574], ["O", 0.4217, 0.6001, 0.7123], ["O", 0.4183, 0.8819, 0.5826]]}, "definitions": "The barrier for holes is the channel's valence edge less the insulator's, and that for electrons is the insulator's conduction edge less the channel's. By our own rule, the glass's valence edge passes over one filled level for every 20 anions, which in oxides usually puts it 0.2 to 0.7 eV under the highest, and with nitrogen can put it further. Its conduction edge passes over up to as many empty levels that are spread over fewer than ten atoms.", "run_times": ["r²SCAN and HSE06 on the channel's crystal in our DFT code (8 atoms): 279 s on 16 vCPUs (AMD EPYC).", "melt, quench and vibrations of the glass with PET-MAD, 6 runs (115 atoms): 3,082 to 3,896 s each on 4 vCPUs (AMD EPYC).", "r²SCAN relaxation of the glass in our DFT code, 6 runs (115 atoms): 161 to 520 s each on 16 vCPUs (AMD EPYC, Intel Xeon).", "levels of the glass in our DFT code, once with HSE06 and twice with dielectric-dependent PBE0, 6 runs (115 atoms): 367 to 739 s each on 16 vCPUs (AMD EPYC, Intel Xeon).", "melt and quench of the insulator on the channel with PET-MAD, 10 runs (260 atoms): 1,056 to 2,362 s each on 16 vCPUs (AMD EPYC).", "r²SCAN relaxation of the stack in our DFT code, 10 runs (260 atoms): 331 to 962 s each on 16 vCPUs (AMD EPYC, Intel Xeon)."]}